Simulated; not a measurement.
{"fragment": "OOH", "formula": "HO2", "covered_by": "chd*, 3 in the cell, or 1.9 a nm²", "abbreviations": {"chd": "1,3-cyclohexadiene, C6H8"}, "face": "Ru(0001)", "about": "Part of a network of reactions for the thermal atomic layer deposition of Ru on itself. The slab was cut from the crystal at rev-vdW-DF2's lattice (a = 2.711, c = 4.276 Å), and is 6.4 Å thick, with its lowest 50% of atoms held. In rev-vdW-DF2's tests of this slab with Cl, CO and an adatom, a finer k-mesh than the energies' moved an energy of adsorption by up to 0.01 eV (0.5%), a wider cell (where the site was the same) by 0.01 eV (0.6%), and more held layers by 0.07 eV (3.3%), where the percentages are of those energies' mean size.", "method": "Plane-wave PAW DFT in our DFT code. rev-vdW-DF2 made the structures and vibrations, from starts that learned potentials proposed, and r²SCAN+rVV10, optB88-vdW and RPBE are single points on those structures. optB88-vdW is close kin to rev-vdW-DF2, so their agreement shows little. RPBE has no dispersion, so it binds large fragments too weakly, to the slab and to each other. A star marks what is adsorbed. Energies are electronic, with no zero-point energy unless they say so. PET-MAD ran with D3 dispersion. The slab is Ru100, with its lowest 50 atoms held, in a cell of 1.59 nm² by 22.5 Å, with a dipole correction. Its k-mesh is 2×2 shifted for structures and 3×3 shifted for energies, which are extrapolated from a Gaussian smearing of 0.2 eV. Each energy had a search for lower electronic states. rev-vdW-DF2's also tested for a magnet, and the other methods have spin only where it found one. In a bond or a structure the slab's atoms are marked (s) and the layer's (l), and z is from the slab's highest atom under the layer alone. Atoms count as bonded within 1.22 times the sum of their covalent radii plus 0.1 Å, and hollows of different stacking aren't told apart. Wavenumbers are with the slab held still, so by the reduced mass the stretch of a bond to one of its atoms is too low, by up to about half where that atom is much the lighter. The layer is held still too, so the stretch of a heavy atom's bond to one of its light atoms can be several times too low. The layer's copies are spectators, and whatever the equation names is added to them. Every structure has that same count, which stay whole on the slab but are arranged anew, and its energy is taken against the layer alone, as its own search arranged it, which needn't be the lowest way. What is added can squeeze the spectators into the rest of a small cell, which can cost more than on a wide face at this coverage. Only a metal atom that is added, bare or in a complex, may bond to spectators, and not if one of its ligands is their like. Any other bond to one counts as another species, and so as another step. Whether such a layer would form, or last at a process's temperature, isn't tested here.", "the_layer_alone_in_rev-vdW-DF2": {"copies_by_their_bonds": {"C to 1 Ru (×3); C to 2 Ru; H to 1 Ru": 3}}, "known_errors": ["Against 9 binding energies of H, O and small molecules on Ru, Rh and Ir, derived from measurements, the mean absolute error was 0.33 eV (29% of the mean size) in rev-vdW-DF2, 0.49 (43%) in r²SCAN+rVV10, 0.33 (29%) in optB88-vdW and 0.29 (25%) in RPBE. In rev-vdW-DF2, all of them were too strong. RPBE's error is mostly that of NH₃ and two alkanes, which it binds too weakly or not at all. In rev-vdW-DF2, 7 differences between them of over 0.2 eV (0.61 on average) were 25% off, and 100% had the right sign. So rev-vdW-DF2 missed our pass mark (0.2 eV and 25%, with differences under 50% off and 85% right in sign). Trends between faces are barely tested. No measured case had a halogen, a precursor or a large ligand, or was on Mo or a compound.", "That check is of clean faces. Among spectators only two values were checked, water's binding among O on Ru and CO's barrier to burning among O on Rh (with 0.44 of a layer, against the measured 0.5), and the mean absolute error was 0.18 eV (20% of the mean size) in rev-vdW-DF2, 0.33 (37%) in r²SCAN+rVV10, 0.18 (21%) in optB88-vdW and 0.27 (30%) in RPBE. These are too few for a pass.", "A lower arrangement may exist. A fragment that is no step's reactant has seldom had such a start.", "Of 161 random states and tops on covered faces, a search twice as long from another seed found one lower by over 0.1 eV for 29 (18%), by 1.12 eV at most, and only a higher one for 25. It found one for 1 of the 2 that had none.", "In 14 random cases with no spin in the narrower cells, VASP's r²SCAN+rVV10 gave the saddles' heights over their two ends within 0.008 eV of this program's on average (1.0% of their mean size), and 0.04 eV at worst."], "search": "The learned potential PET-MAD relaxed 69 starts, and then 32 changes to the lowest. Some were set aside, as it broke up (56 starts); a spectator broke up (9 starts); it bonded to a spectator (2 starts). Another learned potential relaxed the lowest again. DFT relaxed 4 of the proposed structures.", "reaction": "2 H2O(g) → OOH* + 1.5 H2(g)", "its_energy_eV": {"covered": {"rev-vdW-DF2": 2.81, "r²SCAN+rVV10": 3.07, "optB88-vdW": 2.64, "RPBE": 3.39, "range": "0.75 eV, 25% of their mean size (0.43 eV without RPBE)", "signs": "agree"}, "clean": {"rev-vdW-DF2": 2.63, "r²SCAN+rVV10": 2.83, "optB88-vdW": 2.52, "RPBE": 3.23}}, "rise_from_the_clean_face_eV": {"rev-vdW-DF2": 0.19, "r²SCAN+rVV10": 0.23, "optB88-vdW": 0.12, "RPBE": 0.16, "range": "0.11 eV, 63% of their mean size (0.11 eV without RPBE)", "signs": "agree"}, "in_rev-vdW-DF2": {"bonded": "O to 1 Ru", "bonded_on_the_clean_face": "O to 3 Ru", "bonds_to_the_slab_Å": {"O1–Ru(s)": [1.96]}, "own_bonds_Å": {"O1–O2": 1.48, "O2–H3": 0.99}, "bader_charge_e": -0.57, "bader_charges_e": {"O1": -0.48, "O2": -0.58, "H3": 0.49}, "work_function_eV": {"the_layer_alone": 3.68, "with_it": 4.1}, "wavenumbers_cm-1": "69 78 126 244 304 440 650 1269 3237", "to_the_nearest_spectators_Å": ["O1–H(l) 2.41", "O2–H(l) 2.49", "H3–H(l) 2.87"], "structure_Å": "O1 0.00 0.00 1.86; O2 0.10 1.18 2.75; H3 0.06 1.92 2.09; Ru(s) 0.21 0.26 -0.08; H(l) -1.71 -1.69 2.09; H(l) 2.44 0.37 2.45; H(l) -2.00 3.75 2.94"}, "notes": ["Some of the clean face's values are from a cell of another width."], "doubts": ["Some of these results are doubtful; see the notes after them."], "notes_on_the_results": {"doubts": ["In rev-vdW-DF2 1 of 4 starts of OOH* didn't stay as they were. The lowest of those became OH* + O*, 3.44 eV below the given state, which may be short-lived.", "OOH* on the clean face has no bond to the surface, but a Bader charge of -0.75 e in rev-vdW-DF2. The energy of such a transfer of charge depends on the cell's area, and these functionals tend to overstate it.", "In rev-vdW-DF2 1 of 3 starts of OOH* on the clean face didn't stay as they were. The lowest of those became OH* + O*, 3.61 eV below the given state, which may be short-lived."]}, "run_times": ["a search for a fragment's layers with the learned potential PET-MAD (226 atoms): 4,389 s on 16 vCPUs (AMD EPYC).", "anneals by molecular dynamics, and relaxations with a learned potential, and not DFT (142 atoms): 111 s on one shared H100.", "relaxations with a learned potential, and not DFT, 2 runs (142 to 145 atoms): 1 to 5 s each on one shared H100.", "rev-vdW-DF2 relaxation of a slab in our DFT code, 8 runs (142 to 145 atoms): 220 to 1,204 s each on 16 vCPUs (AMD EPYC, Intel Xeon).", "rev-vdW-DF2 single point on a slab in our DFT code, with a search for lower electronic states, 4 runs (142 to 145 atoms): 122 to 1,624 s each on 16 vCPUs (AMD EPYC, Intel Xeon).", "a search for a fragment's poses with the learned potential PET-MAD (103 atoms): 250 s on 16 vCPUs (Intel Xeon).", "a search for a fragment's poses among spectators with the learned potential PET-MAD (145 atoms): 1,026 s on 16 vCPUs (AMD EPYC).", "r²SCAN+rVV10 single point on a slab in our DFT code, with a search for lower electronic states, 2 runs (142 to 145 atoms): 334 to 384 s each on 16 vCPUs (AMD EPYC).", "optB88-vdW single point on a slab in our DFT code, with a search for lower electronic states, 2 runs (142 to 145 atoms): 143 to 163 s each on 16 vCPUs (Intel Xeon).", "RPBE single point on a slab in our DFT code, with a search for lower electronic states, 2 runs (142 to 145 atoms): 119 to 170 s each on 16 vCPUs (Intel Xeon).", "rev-vdW-DF2 force constants of an adsorbate by finite differences in our DFT code (145 atoms): 590 s on 16 vCPUs (Intel Xeon)."]}